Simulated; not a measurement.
{"formula": "Bi2SeI", "space_group": "R-3m", "property": "relaxed structure and formation energy", "method": {"name": "r²SCAN+rVV10", "program": "dft", "known_error": "On layered crystals in our tests, it missed measured formation enthalpies by 0.08 eV per atom and volumes by 1.9% on average. Its competing phases and elements may have used any of our builds. Put on one zero, their energies agreed within 0.13 meV per atom in nine of ten, but about one magnetic run in fifty ended in another state."}, "notes": ["The hull is built from a list of measured and predicted phases of these elements, in the same method. Most of those were relaxed by a learned potential and then loosely by DFT, which in a few left the potential's cell as it was.", "Without spin–orbit coupling, which lowers free atoms of Tl, Pb, Bi and Po, the cohesive energy is too high.", "A label such as Bi1 counts that element's sites, in the structure's order.", "The formation energy is relative to rhombohedral Bi, trigonal Se and solid I₂.", "Our list of phases has no other structure of this formula, so none was compared."], "caution": "Some of these results are doubtful; see the notes after them.", "structure": {"cell": {"a": 4.26, "c": 54.06}, "sites": [["Bi", "6c", 0, 0, 0.0526], ["Bi", "6c", 0, 0, 0.1826], ["Se", "6c", 0, 0, 0.3078], ["I", "6c", 0, 0, 0.4256]], "relaxed_in": "r²SCAN+rVV10", "before_relaxation": {"source": "a calculated one, made by putting other elements into a structure from the Materials Project or the Crystallography Open Database and relaxing it with the learned potential PET-OMat", "space_group": "R-3m", "cell": {"a": 4.295, "c": 61.784}, "sites": [["Bi", "6c", 0, 0, 0.0499], ["Bi", "6c", 0, 0, 0.1809], ["Se", "6c", 0, 0, 0.3074], ["I", "6c", 0, 0, 0.4179]]}}, "values": {"formation_energy_eV_per_atom": -0.343, "energy_above_hull_meV_per_atom": 26, "cohesive_energy_eV_per_atom": 2.65, "band_gap_eV": 0.0, "states_at_fermi_level_per_eV_per_atom": 0.02, "unenhanced_sommerfeld_coefficient_mJ_per_K2_per_mol_of_atoms": 0.05, "density_g_per_cm3": 7.32, "volume_Å3_per_atom": 35.4, "magnetic_order": "none", "formation_energy_with_spin_orbit_eV_per_atom": -0.288, "band_gap_with_spin_orbit_eV": 0.0, "states_at_fermi_level_with_spin_orbit_per_eV_per_atom": 0.06, "dimensions_of_bonding": 2, "is_polar": false, "nearest_neighbours_Å": {"Bi–Se": 2.86, "Bi–Bi": 3.01, "Bi–I": 3.26}, "neighbours": {"Bi1": "3 Se at 2.86 Å and 3 I at 3.26 Å [BiSe₃I₃ octahedron, angles 81 to 96°]", "Bi2": "3 Bi at 3.01 Å [trigonal pyramid]", "Se": "3 Bi at 2.86 Å", "I": "3 Bi at 3.26 Å"}, "lowest_mixture_of_other_formulas": [{"formula": "BiSeI", "space_group": "Pnma", "share_of_atoms": 0.75, "formation_energy_eV_per_atom": -0.492, "structure_is_from": "the Materials Project"}, {"formula": "Bi", "share_of_atoms": 0.25}], "energy_above_that_mixture_meV_per_atom": 26}, "notes_on_the_results": {"notes": ["DFT reaches this structure both by itself and after a learned potential has taken the relaxation's first steps. No distortion of lower symmetry was looked for, except any that an order of spins or orbitals brings, so the crystal may be unstable against one.", "The values with spin–orbit coupling rest on a further run, with no atom moved. All the others leave it out. In our tests on four compounds of Pb, formation energies lay 0.12 eV per atom below measured enthalpies on average without the coupling, and 0.03 below with it. The coupling's change in the states at the Fermi level is only rough, above all near a band's edge, since its tetrahedra aren't corrected for the bands' curvature. The states vary steeply with energy near the Fermi level, so their average can be far from the density at that level itself.", "The states at the Fermi level are averaged over about 0.1 eV. Its bands overlap so little that this average may be what gives it most of them, so they and the Sommerfeld coefficient are only rough.", "The crystal's relaxation moved far from the starting structure.", "Through its 3 Se and 3 I, Bi1 shares edges with 6 Bi.", "The strongest bonds, judged by their lengths, form layers, and the shortest contact between those is Se–Se at 3.70 Å.", "No moments survive from a start with parallel spins.", "Any gap is under 0.05 eV, as the valence and conduction bands touch or nearly do.", "With spin–orbit coupling any gap is at most 0.03 eV.", "Its bands, in r²SCAN+rVV10, touch or overlap only slightly, and that functional can close a real gap."]}, "run_times": {"relaxation_and_ground_state": ["r²SCAN+rVV10 single point, 2 runs (8 atoms): 6 s (128 k-points, light settings) and 18 s (49 k-points, spin-polarised) on 4 vCPUs (Intel Xeon).", "r²SCAN+rVV10 single point, 2 runs (8 atoms, spin-polarised): 4 s (49 k-points) and 4 s (128 k-points, light settings) on 16 vCPUs (AMD EPYC).", "r²SCAN+rVV10 relaxation, 2 runs (8 atoms): 26 s (49 k-points, 7 steps) and 32 s (169 k-points, 9 steps) on 4 vCPUs (Intel Xeon).", "r²SCAN+rVV10 relaxation, 3 runs (8 atoms): from 3 s (64 k-points, 2 steps) to 14 s (361 k-points, 6 steps) on 16 vCPUs (AMD EPYC), summing to 23 s.", "r²SCAN+rVV10 single point with band energies, 3 runs (8 atoms, 196 k-points): from 8 s (bands at 8 k-points) to 44 s (bands at 280 k-points) on 4 vCPUs, summing to 72 s.", "r²SCAN+rVV10 single point with density of states (8 atoms, 100 k-points, 800-point k-mesh for the density of states): 69 s on 4 vCPUs (Intel Xeon Platinum 8259CL).", "r²SCAN+rVV10+SOC single point with density of states (8 atoms, 100 k-points, 800-point k-mesh for the density of states): 6.1 min on 4 vCPUs (Intel Xeon 6975P-C).", "r²SCAN+rVV10+SOC single point with band energies, 2 runs (8 atoms, 100 k-points): 14 s (bands at 10 k-points) and 36 s (with a search for the band edges over many further k-points) on 16 vCPUs.", "Together these used 61 vCPU-minutes."]}}